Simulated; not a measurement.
{"material": "amorphous MgSiO₃ on Ge₇Sn", "family": "amorphous insulators on silicon, germanium and other cubic channels", "design": {"channel": "Ge7Sn", "host": "Mg", "guest": "Si", "share": 0.5, "nitrogen": 0}, "what": "one cell of amorphous MgSiO₃", "formula": "Mg24O72Si24", "method": "Quenched from the melt with the learned potential PET-MAD, which also gave the vibrations, and relaxed with its cell in r²SCAN (our DFT code). The gap with vibrations is from one snapshot, so its difference from the gap at rest is noisy. A gap is at Γ. It passes over one filled level for every 20 anions, and up to as many empty ones that are spread over fewer than ten atoms. The optical permittivity is from r²SCAN in VASP.", "check_against_measurements": {"summary": "This method failed its check, against internal photoemission from one group on 12 channels and photoemission from seven groups on silicon. Between channels, a change in the insulator's conduction edge over the channel's valence edge was 0.68 eV off (root mean square), where 0.5 was allowed and predicting no change gives 0.70. A change of insulator was 0.69 eV off for electrons, against 0.64, and 0.87 for holes, against 0.92. Without silica, both were about twice as far off as predicting no change. Against internal photoemission, the conduction edges of insulators other than silica lay 0.5 eV too low on silicon, on average, and 0.5 eV too high on germanium. Barriers for holes were 0.7 eV too high on average, and Al₂O₃'s and HfO₂'s on silicon 0.9 to 2.3 eV too high. Nine of the alloy channels weren't compared, SiGe among them. The channel's gap, which the barrier for electrons subtracts, is unchecked, as are the density, the permittivity and the bonds.", "properties": {}}, "caveats": ["By our own rule, a cell is partly crystallised if its cations' strongest Bragg peak is over half a perfect crystal's. Glassy ones have 0.15 to 0.4 of it, and some lie between.", "The hybrid's gaps of these glasses can miss those of real films by about 2 eV either way. Silica's is 9.9 eV against a measured 8.9 (Afanas'ev and Stesmans, 2000)."], "quench_ps": 13.8, "partly_crystallised": false, "density_g_cm3": 2.533, "optical_permittivity_zz": 2.368, "gap_ev": {"r2scan": 4.507, "hse06": 5.605, "dielectric_dependent_pbe0": 8.084, "dielectric_dependent_pbe0_with_vibrations": 7.8}, "cations": {"Mg": {"anions_around": 4.417, "median_bond_angstrom": 2.016}, "Si": {"anions_around": 4.0, "median_bond_angstrom": 1.624}}, "largest_force_left_ev_angstrom": 0.025, "structure_from_learned_potential": {"lattice_angstrom": [[11.669, 0.0, 0.0], [0.0, 11.669, 0.0], [0.0, 0.0, 11.669]], "sites_fractional": [["O", 0.662, 0.9662, 0.2573], ["Mg", 0.7127, 0.3254, 0.475], ["Si", 0.1084, 0.9429, 0.3466], ["Mg", 0.2466, 0.1193, 0.8783], ["Si", 0.4237, 0.9425, 0.9991], ["O", 0.0673, 0.5942, 0.9587], ["O", 0.1661, 0.5586, 0.6741], ["O", 0.8085, 0.9525, 0.8364], ["O", 0.205, 0.9955, 0.4344], ["Si", 0.9542, 0.0723, 0.1906], ["O", 0.0866, 0.3584, 0.2697], ["Si", 0.1061, 0.645, 0.0879], ["O", 0.6842, 0.3222, 0.3092], ["O", 0.5298, 0.1642, 0.3474], ["Si", 0.8182, 0.1154, 0.5231], ["Mg", 0.7088, 0.5232, 0.5954], ["O", 0.8768, 0.9596, 0.2139], ["Mg", 0.8982, 0.515, 0.4298], ["O", 0.4845, 0.3997, 0.3526], ["Si", 0.5049, 0.7394, 0.8341], ["O", 0.1259, 0.3279, 0.6582], ["O", 0.041, 0.5766, 0.1854], ["O", 0.582, 0.4214, 0.5498], ["O", 0.2166, 0.4323, 0.8452], ["O", 0.9034, 0.2, 0.2024], ["O", 0.6231, 0.6444, 0.3076], ["Si", 0.5514, 0.2884, 0.2925], ["O", 0.1357, 0.7684, 0.8164], ["Si", 0.6902, 0.711, 0.4017], ["O", 0.7142, 0.0747, 0.06], ["O", 0.4904, 0.8531, 0.9156], ["O", 0.5661, 0.7863, 0.7153], ["Si", 0.4599, 0.4386, 0.487], ["O", 0.5056, 0.9662, 0.5904], ["O", 0.8821, 0.4486, 0.2756], ["O", 0.439, 0.5269, 0.1262], ["O", 0.332, 0.1618, 0.7379], ["O", 0.1582, 0.9814, 0.8959], ["Mg", 0.9072, 0.7909, 0.4891], ["Si", 0.1251, 0.4386, 0.7424], ["O", 0.0748, 0.4896, 0.4681], ["O", 0.0237, 0.8625, 0.4113], ["Si", 0.7075, 0.3161, 0.9203], ["Mg", 0.2742, 0.7243, 0.7023], ["Mg", 0.7885, 0.3307, 0.1808], ["Si", 0.7839, 0.939, 0.3146], ["Mg", 0.2973, 0.7997, 0.202], ["Mg", 0.5382, 0.102, 0.496], ["Si", 0.9991, 0.44, 0.2022], ["O", 0.7787, 0.6336, 0.4789], ["O", 0.9899, 0.4502, 0.7736], ["O", 0.61, 0.7853, 0.4909], ["O", 0.6708, 0.4286, 0.84], ["Mg", 0.7557, 0.0977, 0.905], ["O", 0.2876, 0.504, 0.2873], ["O", 0.9685, 0.3909, 0.0744], ["Si", 0.1111, 0.5954, 0.5483], ["Mg", 0.0002, 0.2313, 0.0221], ["O", 0.4961, 0.2714, 0.1674], ["O", 0.7881, 0.8062, 0.3579], ["O", 0.9157, 0.2108, 0.4916], ["O", 0.1832, 0.2274, 0.4362], ["Mg", 0.146, 0.9418, 0.0653], ["Mg", 0.4621, 0.1952, 0.8529], ["O", 0.3631, 0.1286, 0.5086], ["Mg", 0.9587, 0.335, 0.6123], ["Mg", 0.7748, 0.8044, 0.9288], ["O", 0.698, 0.8462, 0.0615], ["O", 0.3727, 0.7304, 0.3301], ["O", 0.0452, 0.0656, 0.3005], ["O", 0.2459, 0.9023, 0.6954], ["Si", 0.7068, 0.5641, 0.8568], ["O", 0.5113, 0.979, 0.1067], ["Si", 0.8774, 0.9461, 0.7151], ["O", 0.2357, 0.4322, 0.0697], ["Mg", 0.0254, 0.2248, 0.3579], ["Mg", 0.934, 0.4722, 0.9316], ["O", 0.6052, 0.657, 0.8915], ["Si", 0.3536, 0.6894, 0.4585], ["Si", 0.2687, 0.1187, 0.4032], ["O", 0.388, 0.6786, 0.8066], ["O", 0.3898, 0.3219, 0.9439], ["Mg", 0.2713, 0.2546, 0.6028], ["O", 0.8127, 0.0135, 0.4275], ["Mg", 0.4504, 0.1121, 0.2028], ["Mg", 0.3491, 0.0209, 0.639], ["O", 0.242, 0.6488, 0.1182], ["Mg", 0.2061, 0.3965, 0.3873], ["O", 0.8504, 0.0657, 0.6488], ["Mg", 0.5081, 0.3884, 0.0541], ["O", 0.3136, 0.8883, 0.0618], ["O", 0.6277, 0.2118, 0.8701], ["O", 0.6789, 0.3597, 0.049], ["O", 0.0228, 0.0653, 0.0713], ["Si", 0.2546, 0.3543, 0.9543], ["O", 0.3062, 0.1131, 0.2733], ["O", 0.1668, 0.2455, 0.9578], ["Si", 0.3038, 0.5191, 0.1536], ["O", 0.3979, 0.7718, 0.5641], ["O", 0.7485, 0.6036, 0.7302], ["O", 0.0177, 0.9446, 0.727], ["O", 0.1606, 0.8875, 0.2305], ["Si", 0.6566, 0.9639, 0.1138], ["O", 0.6913, 0.1708, 0.5312], ["O", 0.8436, 0.8372, 0.6376], ["Mg", 0.4791, 0.5743, 0.2879], ["O", 0.83, 0.4186, 0.5485], ["O", 0.4378, 0.5775, 0.4692], ["Mg", 0.8852, 0.6865, 0.6988], ["O", 0.9194, 0.746, 0.8559], ["O", 0.2213, 0.6713, 0.5027], ["O", 0.8392, 0.263, 0.9163], ["Si", 0.139, 0.9099, 0.7811], ["O", 0.3954, 0.0633, 0.9384], ["Si", 0.5266, 0.8303, 0.5906], ["Si", 0.0414, 0.7247, 0.908], ["O", 0.3409, 0.3863, 0.5277], ["O", 0.0691, 0.7765, 0.0399], ["O", 0.8057, 0.5743, 0.9496], ["O", 0.996, 0.6674, 0.5723]]}, "structure_after_r2scan": {"lattice_angstrom": [[11.611, 0.216, -0.018], [0.216, 11.69, -0.153], [-0.018, -0.153, 11.644]], "sites_fractional": [["O", 0.6571, 0.961, 0.2607], ["Mg", 0.7193, 0.3235, 0.4759], ["Si", 0.1093, 0.9464, 0.3476], ["Mg", 0.2504, 0.1182, 0.876], ["Si", 0.4222, 0.9344, 0.9964], ["O", 0.0769, 0.5949, 0.9518], ["O", 0.1496, 0.5529, 0.6782], ["O", 0.8088, 0.9429, 0.8438], ["O", 0.2095, 0.9982, 0.4318], ["Si", 0.9485, 0.0779, 0.1976], ["O", 0.0855, 0.3588, 0.2632], ["Si", 0.1065, 0.6478, 0.0844], ["O", 0.6858, 0.3233, 0.3114], ["O", 0.5327, 0.1683, 0.3517], ["Si", 0.8144, 0.1122, 0.5316], ["Mg", 0.707, 0.5277, 0.5897], ["O", 0.8738, 0.9654, 0.2187], ["Mg", 0.9043, 0.5185, 0.4334], ["O", 0.4837, 0.4025, 0.3525], ["Si", 0.4992, 0.7282, 0.8258], ["O", 0.1214, 0.3248, 0.6537], ["O", 0.0379, 0.5789, 0.1759], ["O", 0.5838, 0.4234, 0.5504], ["O", 0.2174, 0.4245, 0.8409], ["O", 0.8965, 0.2056, 0.2189], ["O", 0.6228, 0.6478, 0.3057], ["Si", 0.554, 0.2886, 0.2943], ["O", 0.1461, 0.7761, 0.8156], ["Si", 0.6926, 0.7138, 0.399], ["O", 0.6997, 0.0678, 0.0655], ["O", 0.4886, 0.8378, 0.9162], ["O", 0.5646, 0.7789, 0.7119], ["Si", 0.4601, 0.4415, 0.4883], ["O", 0.51, 0.9712, 0.5991], ["O", 0.8821, 0.4588, 0.2751], ["O", 0.4386, 0.5231, 0.1275], ["O", 0.3338, 0.1646, 0.7372], ["O", 0.1519, 0.9914, 0.8976], ["Mg", 0.9111, 0.8002, 0.4874], ["Si", 0.1195, 0.4332, 0.7433], ["O", 0.0831, 0.494, 0.4598], ["O", 0.0306, 0.867, 0.4157], ["Si", 0.7181, 0.3093, 0.922], ["Mg", 0.2747, 0.7416, 0.689], ["Mg", 0.7887, 0.3389, 0.184], ["Si", 0.782, 0.9379, 0.317], ["Mg", 0.2985, 0.8034, 0.1988], ["Mg", 0.5393, 0.1041, 0.4997], ["Si", 0.9976, 0.444, 0.1983], ["O", 0.7767, 0.6348, 0.4794], ["O", 0.985, 0.4387, 0.7829], ["O", 0.612, 0.7944, 0.4868], ["O", 0.7111, 0.4225, 0.8397], ["Mg", 0.7536, 0.0882, 0.9152], ["O", 0.2847, 0.505, 0.2868], ["O", 0.9609, 0.3931, 0.0708], ["Si", 0.1121, 0.5942, 0.5497], ["Mg", 0.0004, 0.2301, 0.0135], ["O", 0.5015, 0.2682, 0.1679], ["O", 0.7923, 0.8037, 0.3544], ["O", 0.9115, 0.2042, 0.5011], ["O", 0.1839, 0.2304, 0.4304], ["Mg", 0.142, 0.9463, 0.0651], ["Mg", 0.4655, 0.1891, 0.8523], ["O", 0.364, 0.1294, 0.5065], ["Mg", 0.9495, 0.3283, 0.6266], ["Mg", 0.7917, 0.7874, 0.9388], ["O", 0.7038, 0.837, 0.0649], ["O", 0.3651, 0.7291, 0.3305], ["O", 0.0419, 0.0687, 0.3059], ["O", 0.2427, 0.9152, 0.6954], ["Si", 0.7096, 0.563, 0.8534], ["O", 0.5071, 0.9662, 0.108], ["Si", 0.8718, 0.9435, 0.7199], ["O", 0.2335, 0.436, 0.0671], ["Mg", 0.0207, 0.2315, 0.3604], ["Mg", 0.933, 0.4894, 0.9363], ["O", 0.5869, 0.6301, 0.8799], ["Si", 0.3524, 0.6934, 0.4601], ["Si", 0.2708, 0.1189, 0.3993], ["O", 0.3808, 0.6775, 0.7903], ["O", 0.3902, 0.3163, 0.9459], ["Mg", 0.2737, 0.2592, 0.6011], ["O", 0.8074, 0.0074, 0.4361], ["Mg", 0.4593, 0.1099, 0.204], ["Mg", 0.3479, 0.0244, 0.6358], ["O", 0.2415, 0.651, 0.1197], ["Mg", 0.2077, 0.3953, 0.3801], ["O", 0.8407, 0.065, 0.6593], ["Mg", 0.5092, 0.3819, 0.0538], ["O", 0.309, 0.8879, 0.0562], ["O", 0.6304, 0.214, 0.8712], ["O", 0.6825, 0.362, 0.0478], ["O", 0.0154, 0.0697, 0.0768], ["Si", 0.2541, 0.3525, 0.9535], ["O", 0.3121, 0.1075, 0.2701], ["O", 0.1683, 0.2454, 0.9586], ["Si", 0.3028, 0.5197, 0.1539], ["O", 0.3979, 0.7851, 0.5582], ["O", 0.7494, 0.6033, 0.7283], ["O", 0.013, 0.9432, 0.7271], ["O", 0.1575, 0.8897, 0.2282], ["Si", 0.6529, 0.954, 0.1161], ["O", 0.6882, 0.1748, 0.5373], ["O", 0.8385, 0.8395, 0.6351], ["Mg", 0.4813, 0.5748, 0.288], ["O", 0.8345, 0.4211, 0.5467], ["O", 0.4388, 0.5811, 0.472], ["Mg", 0.8797, 0.6876, 0.6888], ["O", 0.9304, 0.7401, 0.8427], ["O", 0.2254, 0.673, 0.5205], ["O", 0.8434, 0.2386, 0.925], ["Si", 0.1364, 0.9169, 0.7828], ["O", 0.4002, 0.0544, 0.9325], ["Si", 0.5287, 0.8344, 0.5908], ["Si", 0.052, 0.7245, 0.8994], ["O", 0.3429, 0.3893, 0.5284], ["O", 0.0667, 0.7783, 0.0348], ["O", 0.8017, 0.6009, 0.9491], ["O", 0.9937, 0.6693, 0.5641]]}, "run_times": ["r²SCAN and HSE06 on the channel's crystal in our DFT code (8 atoms): 55 s on 16 vCPUs (Intel Xeon).", "melt, quench and vibrations of the glass with PET-MAD, 6 runs (120 atoms): 3,242 to 4,259 s each on 4 vCPUs (AMD EPYC).", "r²SCAN relaxation of the glass in our DFT code, 6 runs (120 atoms): 161 to 710 s each on 16 vCPUs (Intel Xeon).", "levels of the glass in our DFT code, once with HSE06 and twice with dielectric-dependent PBE0, 6 runs (120 atoms): 285 to 844 s each on 16 vCPUs (AMD EPYC, Intel Xeon).", "melt and quench of the insulator on the channel with PET-MAD, 10 runs (259 atoms): 1,016 to 1,656 s each on 16 vCPUs (AMD EPYC).", "r²SCAN relaxation of the stack in our DFT code, 10 runs (259 atoms): 258 to 448 s each on 16 vCPUs (AMD EPYC, Intel Xeon)."]}